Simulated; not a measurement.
{"formula": "Ra2GaGeN", "space_group": "P2_1/m", "property": "Bader charges", "method": {"name": "r²SCAN+rVV10, with Bader's analysis of the density", "program": "our DFT code", "known_error": "In our tests on over 100 crystals, our DFT code's and VASP's mean charges of an element differed by 0.01 e in the median, and by about 0.3 e at most, in perchlorates, where our DFT code's match a calculation with all the electrons."}, "notes": ["A Bader charge is not an oxidation state: in a salt it's usually smaller, and in an alloy it also counts how the atoms share the space.", "Our own script averages the atoms' charges, and gives any maximum of the density on a bond between two like atoms of a non-metal or metalloid to those atoms.", "The values leave out spin–orbit coupling.", "The remaining notes are on the crystal's structure and ground state.", "Nearly all the compounds of Ra from which the hull is built are copies of like elements' compounds, so a missing competing phase is likelier than usual."], "caution": "The crystal's structure or ground state is in some doubt; see the notes after the results.", "structure": {"cell": {"a": 7.432, "b": 4.248, "c": 9.569, "beta": 109.08}, "sites": [["Ra", "2e", 0.1875, 0.25, 0.3833], ["Ra", "2e", 0.2052, 0.25, 0.9602], ["Ga", "2e", 0.5402, 0.25, 0.7536], ["Ge", "2e", 0.652, 0.25, 0.2965], ["N", "2e", 0.8086, 0.25, 0.8279]], "relaxed_in": "r²SCAN+rVV10", "starting_structure": "a calculated one, made by putting other elements into a structure from the Materials Project or the Crystallography Open Database, with its cell estimated from like compounds, by learned potentials and a fit to DFT's volumes"}, "values": {"mean_charges_e": {"Ra": 1.34, "Ga": 0.31, "Ge": -1.25, "N": -1.74}, "mean_basin_volumes_Å3": {"Ra": 32.8, "Ga": 20.2, "Ge": 38.1, "N": 18.9}}, "ground_state": {"method": "r²SCAN+rVV10", "program": "our DFT code", "energy_above_hull_meV_per_atom": 0, "magnetic_order": "none"}, "notes_on_the_results": {"notes": ["The remaining notes are on the crystal's structure and ground state.", "In r²SCAN+rVV10, a gap as narrow as this crystal's is often half the real one, or less."]}, "run_times": {"this_property": ["Our DFT code, r²SCAN+rVV10 single point with Bader charges (10 atoms, 140 k-points): 18 s on 16 vCPUs (Intel Xeon)."]}}